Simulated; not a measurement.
{"reaction": "MoCpH(CO)3 → MoCpH(CO)2 + CO", "what": "Loss of CO from tricarbonyl(cyclopentadienyl)hydridomolybdenum as a neutral molecule, in the gas", "ligands": {"Cp": "cyclopentadienyl", "CO": "carbonyl"}, "about": "Each species is calculated as one uncharged molecule in vacuum, in its lowest form found, whatever its form in a real solid, liquid or vapour. Molecules are chosen to fill series, and some have never been made.", "series": ["Loss of CO from MoCp(CO)3Z as a neutral molecule, in the gas"], "method": {"program": "The DFT code, in Gaussian basis sets, with all electrons and scalar relativity (X2C).", "structures": "Shapes, conformers and spins were searched with the learned potential OrbMol-v2. The lowest few of each spin were then relaxed in PBE0-D3(BJ), which also gave the harmonic vibrations. That used x2c-TZVPPall on C and H, and the energies' basis on other atoms.", "energies": "Single points on those structures, each with a search for lower electronic states, in x2c-TZVPPall (quadruple zeta from K on) with added diffuse functions, and with no counterpoise correction. Open shells are unrestricted, and so is a singlet where that lowers it. Each species has the spin that is lowest in ωB97M-V, which is the main method. ωB97M(2) is a double hybrid. Its second-order term can fail badly for a partly filled d shell, above all in the first row.", "CCSD(T)": "On restricted Hartree–Fock orbitals, in x2c-TZVPPall, plus MP2's change on going to x2c-QZVPPall with added diffuse functions. Hf to Hg instead have cc-pwCVTZ-PP and cc-pwCVQZ-PP, with core potentials. The valence is correlated, with any shells just under it, and the rest is frozen. It isn't extrapolated to a complete basis.", "thermal_terms": "An ideal gas at 1 bar, of rigid rotors with PBE0-D3(BJ)'s unscaled harmonic vibrations. The entropy of modes under about 100 cm⁻¹ is damped by Grimme's formula. Only one conformer counts, so entropies and free energies of floppy molecules are rough. All the methods share these terms, and the spin–orbit shift.", "charges_and_bond_orders": "Intrinsic charges and spin populations come from the DFT code's own form of intrinsic atomic orbitals, and bond orders are Wiberg–Mayer indices in similar orbitals.", "spin_orbit_coupling": "Its shift is that of self-consistent two-component PBE0, in a triple-zeta basis with spin–orbit core potentials on heavy atoms. A light degenerate radical has its first-order lowering instead, and a free F, Cl or Br atom has its hydride's shift plus that lowering (an atom's from the DFT code's built-in PBE atom)."}, "check_against_measurements": "On 25 measured binding enthalpies of neutral ligands (mostly CO on transition metals, and amines and ethers on group 13), ωB97M-V is off by a mean of 13 kJ/mol (12%), and misses the marks that were set beforehand. Its changes between like molecules are 52% off, and 23 of the 27 clear ones have the right sign. The other methods' mean errors are PBE0-D3(BJ) 14% (a miss), r²SCAN-D4 17% (a miss), ωB97M(2) 27% (a miss), CCSD(T) 9.9% on 18. CCSD(T)'s leaves out 2 cases with a free Cu atom or opposed spins, withheld by a rule made after this check showed that such values can be far off.", "check_of_the_search": "Of 139 random reactions that were searched again, with 2.5 times the effort and other random starts, 0 of 263 species and 2 of 32 saddles came out over 4 kJ/mol lower. The largest fall in a barrier was 41 kJ/mol (13%). The reaction enthalpies moved by a mean of 0.1 kJ/mol (0.04%). That leaves out 1 whose repeat hadn't ended.", "doubts": ["Some of these results are doubtful; see the notes after them."], "products_less_reactants": {"enthalpy_at_298_K_kJ_per_mol": {"ωB97M-V": 200.6, "PBE0-D3(BJ)": 230.3, "r²SCAN-D4": 234.9, "ωB97M(2)": 215.5, "CCSD(T)": 208.8}, "agreement": "The 5 values agree on its sign. They span 34 kJ/mol, or 17% of ωB97M-V's.", "its_parts_kJ_per_mol": {"ωB97M-V electronic energy": 207.6, "spin–orbit shift": -0.3, "PBE0-D3(BJ) zero-point energy": -9.8, "heating to 298 K": 3.0}, "PBE0-D3(BJ)_entropy_at_298_K_J_per_mol_K": 149, "ωB97M-V_Gibbs_energy_at_1_bar_kJ_per_mol": {"298 K": 156, "500 K": 125, "700 K": 95}, "D3(BJ)_dispersion's_part_of_PBE0's_value_kJ_per_mol": 10.6}, "the_broken_bond_in_PBE0-D3(BJ)": {"ligand": "CO", "distances_Å": {"Mo–C": 1.976}, "bond_order": 1.03, "relaxed_force_constant_N_per_m": 277, "ligand's_intrinsic_charge_e": -0.06, "ligand's_Bader_charge_e": -0.28, "electronic_energy_to_part_the_unrelaxed_fragments_kJ_per_mol": 256, "their_relaxation_afterwards_kJ_per_mol": {"the rest": -16, "the ligand": -3}}, "ceilings_on_the_rate": {"method": "A rough ceiling, as no path was searched: the equilibrium constant, times the rate at which the two products would rejoin if every collision of hard spheres 5 Å across did so, and at most kT/h. A barrier to rejoining, a change of spin or the need to line up makes the real rate lower, perhaps by powers of ten. It's the forward rate alone, in the high-pressure limit, so a small molecule at a reactor's pressure can be far slower, and a surface far faster. The rates aren't checked against measurements, and an error of 10 kJ/mol changes one 8-fold at 300 °C. The methods share their entropies, whose error can be tenfold too, and isn't in the spread.", "200 °C": {"log10_of_the_rate_per_s": {"ωB97M-V": -4.4, "PBE0-D3(BJ)": -7.7, "r²SCAN-D4": -8.2, "ωB97M(2)": -6.0, "CCSD(T)": -5.3}, "spread_across_methods_in_powers_of_ten": 3.8, "in_ωB97M-V": {"set_by": "the products' parting", "ΔH_kJ_per_mol": 200, "log10_of_the_prefactor_of_exp(−ΔH/RT)_per_s": 17.6}}, "300 °C": {"log10_of_the_rate_per_s": {"ωB97M-V": -0.6, "PBE0-D3(BJ)": -3.3, "r²SCAN-D4": -3.7, "ωB97M(2)": -1.9, "CCSD(T)": -1.3}, "spread_across_methods_in_powers_of_ten": 3.1, "in_ωB97M-V": {"set_by": "the products' parting", "ΔH_kJ_per_mol": 199, "log10_of_the_prefactor_of_exp(−ΔH/RT)_per_s": 17.6}}, "400 °C": {"log10_of_the_rate_per_s": {"ωB97M-V": 2.1, "PBE0-D3(BJ)": -0.2, "r²SCAN-D4": -0.5, "ωB97M(2)": 1.0, "CCSD(T)": 1.5}, "spread_across_methods_in_powers_of_ten": 2.7, "in_ωB97M-V": {"set_by": "the products' parting", "ΔH_kJ_per_mol": 198, "log10_of_the_prefactor_of_exp(−ΔH/RT)_per_s": 17.5}}}, "species": [{"species": "MoCpH(CO)3", "name": "tricarbonyl(cyclopentadienyl)hydridomolybdenum", "formula": "C8H6MoO3", "spin": "singlet", "spins_tried": ["singlet", "triplet", "quintet"], "starts_relaxed": {"by the learned potential": 38, "by DFT, until clearly higher": 3}, "in_PBE0-D3(BJ)": {"bonds_to_the_centre": [{"ligand": "Cp", "count": 1, "binds": "by 5 of its 5 possible donor atoms", "distances_Å": {"Mo–C": [2.329, 2.334, 2.355, 2.358, 2.377]}, "sum_of_those_bonds'_orders": 1.15, "ligand's_intrinsic_charge_e": -0.25}, {"ligand": "H", "count": 1, "distances_Å": {"Mo–H": 1.7}, "bond_order": 0.58, "relaxed_force_constant_N_per_m": 206, "ligand's_intrinsic_charge_e": -0.04}, {"ligand": "CO", "count": 2, "distances_Å": {"Mo–C": 1.963}, "bond_order": 1.03, "relaxed_force_constant_N_per_m": 302, "ligand's_intrinsic_charge_e": -0.06}, {"ligand": "CO", "count": 1, "distances_Å": {"Mo–C": 1.976}, "bond_order": 1.03, "relaxed_force_constant_N_per_m": 277, "ligand's_intrinsic_charge_e": -0.06}], "angles_degrees": {"C–Mo–C": [80, 104], "C–Mo–Cp": [124, 126], "C–Mo–H": [64, 65, 120], "Cp–Mo–H": [117]}, "centre's_charge_e": {"intrinsic": 0.47, "Bader": 1.33}, "dipole_moment_D": 4.08, "highest_filled_level_eV": -6.6, "orbital_gap_eV": 5.54, "zero_point_energy_kJ_per_mol": 308.8, "entropy_at_298_K_J_per_mol_K": 453, "strongest_harmonic_infrared_bands_[cm⁻¹,km/mol]": [[598, 46], [691, 48], [827, 51], [2051, 2179], [2126, 740]], "atoms_Å": "Mo 0.000 0.000 0.000; C 1.655 1.348 0.942; C 0.992 0.700 2.018; C 1.233 -0.688 1.913; C 2.035 -0.909 0.769; C 2.297 0.348 0.166; H 1.689 2.411 0.764; H 0.416 1.184 2.790; H 0.863 -1.447 2.584; H 2.391 -1.866 0.421; H 2.902 0.514 -0.711; H 0.048 -1.159 -1.243; C -0.200 0.723 -1.814; O -0.280 1.140 -2.878; C -1.625 1.097 0.245; O -2.571 1.728 0.379; C -1.356 -1.423 0.094; O -2.114 -2.279 0.153"}}, {"species": "MoCpH(CO)2", "name": "dicarbonyl(cyclopentadienyl)hydridomolybdenum", "formula": "C7H6MoO2", "spin": "singlet", "spins_tried": ["singlet", "triplet", "quintet"], "electronic_energies_of_other_low_spins_over_this_one_kJ_per_mol": {"triplet": {"ωB97M-V": 11.9, "PBE0-D3(BJ)": 16.4, "r²SCAN-D4": 16.4, "ωB97M(2)": 28.9}}, "starts_relaxed": {"by the learned potential": 58, "by DFT, until clearly higher": 4}, "in_PBE0-D3(BJ)": {"bonds_to_the_centre": [{"ligand": "Cp", "count": 1, "binds": "by 5 of its 5 possible donor atoms", "distances_Å": {"Mo–C": [2.245, 2.246, 2.346, 2.347, 2.37]}, "sum_of_those_bonds'_orders": 1.51, "ligand's_intrinsic_charge_e": -0.22}, {"ligand": "H", "count": 1, "distances_Å": {"Mo–H": 1.666}, "bond_order": 0.7, "relaxed_force_constant_N_per_m": 226, "ligand's_intrinsic_charge_e": -0.03}, {"ligand": "CO", "count": 2, "distances_Å": {"Mo–C": 1.966}, "bond_order": 1.11, "relaxed_force_constant_N_per_m": 255, "ligand's_intrinsic_charge_e": -0.12}], "angles_degrees": {"C–Mo–C": [101], "C–Mo–Cp": [127], "C–Mo–H": [69], "Cp–Mo–H": [105]}, "centre's_charge_e": {"intrinsic": 0.51, "Bader": 1.21}, "dipole_moment_D": 3.82, "highest_filled_level_eV": -5.98, "orbital_gap_eV": 3.24, "zero_point_energy_kJ_per_mol": 285.6, "entropy_at_298_K_J_per_mol_K": 404, "strongest_harmonic_infrared_bands_[cm⁻¹,km/mol]": [[521, 35], [541, 28], [817, 49], [2010, 1686], [2076, 787]], "atoms_Å": "Mo 0.000 0.000 0.000; C -2.056 0.461 0.777; C -1.505 1.653 0.203; C -0.420 2.071 1.019; C -0.295 1.128 2.063; C -1.307 0.151 1.944; H -2.925 -0.067 0.421; H -1.889 2.174 -0.658; H 0.192 2.946 0.873; H 0.475 1.138 2.823; H -1.481 -0.674 2.616; H -0.941 -0.228 -1.356; C -0.229 -1.913 -0.394; O -0.484 -3.010 -0.616; C 0.925 0.616 -1.622; O 1.370 1.052 -2.587"}}, {"species": "CO", "name": "carbon monoxide", "formula": "CO", "smiles": "[C-]#[O+]", "spin": "singlet"}], "notes_on_the_results": {"doubts": ["In ωB97M-V the triplet of MoCpH(CO)2 is only 12 kJ/mol higher, which is too little to be sure of its spin."]}, "run_times": ["search over shapes, conformers and spins, with the learned potential OrbMol-v2, 3 runs (2 to 18 atoms): 11 to 178 s each on 4 vCPUs (AMD EPYC, Intel Xeon).", "PBE0-D3(BJ) relaxations and vibrations, in the DFT code, 2 runs (16 to 18 atoms): 489 to 1,316 s each on 8 vCPUs (AMD EPYC).", "single points in four functionals, with PBE0's charges and bond orders, in the DFT code, 3 runs (16 to 18 atoms): 162 to 510 s each on 8 vCPUs (AMD EPYC).", "PBE0-D3(BJ) relaxations and vibrations, in the DFT code (2 atoms): 6 s on 4 vCPUs (AMD EPYC).", "single points in four functionals, with PBE0's charges and bond orders, in the DFT code (2 atoms): 9 s on 4 vCPUs (AMD EPYC).", "PBE0 single points without and with spin–orbit coupling, in the DFT code, 2 runs (16 to 18 atoms): 15 to 46 s each on 8 vCPUs (AMD EPYC).", "CCSD(T) in a triple-zeta basis, and MP2 in a quadruple-zeta one, in the DFT code (18 atoms): 23 s on one H100.", "CCSD(T) in a triple-zeta basis, and MP2 in a quadruple-zeta one, in the DFT code (16 atoms): 645 s on 16 vCPUs (AMD EPYC).", "PBE0 single points without and with spin–orbit coupling, in the DFT code (2 atoms): 3 s on 4 vCPUs (AMD EPYC).", "CCSD(T) in a triple-zeta basis, and MP2 in a quadruple-zeta one, in the DFT code (2 atoms): 3 s on 4 vCPUs (AMD EPYC).", "PBE0-D3(BJ) single points of the two unrelaxed fragments, in the DFT code (16 atoms): 37 s on 8 vCPUs (AMD EPYC)."]}